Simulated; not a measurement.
{"formula": "HfVGe", "space_group": "I4/mmm", "property": "relaxed structure and formation energy", "method": {"name": "r²SCAN", "program": "dft", "known_error": "On magnetic metals in our tests, it missed measured formation enthalpies by 0.08 eV per atom and volumes by 2% on average. Its competing phases and elements may have used one too. Put on one zero, their energies agreed within 0.13 meV per atom in nine of ten, but about one magnetic run in fifty ended in another state."}, "notes": ["A learned potential took the relaxation's first steps, and DFT finished it. No distortion of lower symmetry was looked for, except any that an order of spins or orbitals brings, so the crystal may be unstable against one.", "The values with spin–orbit coupling rest on a further run, with no atom moved and the spins started along c. All the others leave it out.", "The hull is built from a list of measured and predicted phases of these elements, in the same method. Most of those were relaxed by a learned potential and then loosely by DFT, which in a few left the potential's cell as it was.", "In our tests the cohesive energies of 22 transition metals missed by 0.4 eV per atom on average, and a compound carries its elements' errors in proportion.", "The states at the Fermi level are averaged over about 0.1 eV.", "The formation energy is relative to hcp Hf, bcc V and diamond Ge."], "caution": "Some of these results are doubtful; see the notes after them.", "structure": {"cell": {"a": 3.724, "c": 14.387}, "sites": [["Hf", "4e", 0, 0, 0.1769], ["V", "4c", 0, 0.5, 0], ["Ge", "4e", 0, 0, 0.3709]], "relaxed_in": "r²SCAN", "before_relaxation": {"source": "a calculated one from the Materials Project", "space_group": "I4/mmm", "cell": {"a": 3.678, "c": 14.294}, "sites": [["Hf", "4e", 0, 0, 0.177], ["V", "4c", 0, 0.5, 0], ["Ge", "4e", 0, 0, 0.3713]]}}, "values": {"formation_energy_eV_per_atom": -0.691, "energy_above_hull_meV_per_atom": 0, "cohesive_energy_eV_per_atom": 5.66, "band_gap_eV": 0.0, "states_at_fermi_level_per_eV_per_atom": 0.33, "unenhanced_sommerfeld_coefficient_mJ_per_K2_per_mol_of_atoms": 0.77, "density_g_per_cm3": 10.06, "volume_Å3_per_atom": 16.62, "magnetic_order": "antiferromagnetic", "kind_of_order_is_decided_in_this_method": true, "net_moment_μB_per_formula_unit": 0.0, "formation_energy_with_spin_orbit_eV_per_atom": -0.692, "band_gap_with_spin_orbit_eV": 0.0, "states_at_fermi_level_with_spin_orbit_per_eV_per_atom": 0.33, "dimensions_of_bonding": 3, "is_polar": false, "nearest_neighbours_Å": {"V–Ge": 2.63, "Hf–Ge": 2.72}, "neighbours": {"Hf": "5 Ge (4 at 2.72 and 1 at 2.79 Å), 4 V at 3.15 Å and 4 Hf at 3.37 Å", "V": "4 Ge at 2.63 Å, 4 V at 2.63 Å and 4 Hf at 3.15 Å [distorted cuboctahedron]", "Ge": "4 V at 2.63 Å and 5 Hf (4 at 2.72 and 1 at 2.79 Å)"}, "shortest_distances_of_other_pairs_Å": {"Ge–Ge": 3.71}, "lowest_mixture_of_other_formulas": [{"formula": "Hf3V2Ge3", "space_group": "P6_3/mcm", "share_of_atoms": 0.784, "formation_energy_eV_per_atom": -0.695, "structure_is_from": "Alexandria"}, {"formula": "V7Ge", "space_group": "Pm-3", "share_of_atoms": 0.157, "formation_energy_eV_per_atom": -0.205, "structure_is_by_analogy": true}, {"formula": "Hf2Ge", "space_group": "I4/mcm", "share_of_atoms": 0.059, "formation_energy_eV_per_atom": -0.718, "structure_is_from": "the Materials Project"}], "energy_above_that_mixture_meV_per_atom": -71}, "notes_on_the_results": {"notes": ["Another structure of this formula, one from the Materials Project in space group P4/nmm, lies 4 meV per atom below the crystal, which counts as a tie, and has nearly the same volume.", "The relaxed crystal is itself among the listed phases, one from the Materials Project, and the Materials Project or the COD lists a sample in its space group.", "Only some starts reach its moments, and DFT often gives such a metal moments that the real one lacks, so this one's may not be real."]}, "run_times": {"relaxation_and_ground_state": ["r²SCAN single point, 14 runs: from 7 s (6 atoms, 400 k-points, light settings) to 49 s (12 atoms, 200 k-points, spin-polarised, light settings) on 4 vCPUs (AMD EPYC), summing to 3.6 min.", "r²SCAN single point, 3 runs (spin-polarised): from 16 s (12 atoms, 512 k-points) to 77 s (24 atoms, 256 k-points) on 16 vCPUs (AMD EPYC), summing to 1.9 min.", "r²SCAN relaxation, 7 runs: from 8 s (6 atoms, 400 k-points, spin-polarised, 5 steps) to 40 s (24 atoms, 98 k-points, spin-polarised, 5 steps) on 16 vCPUs (AMD EPYC), summing to 1.9 min.", "r²SCAN single point (12 atoms, 288 k-points, spin-polarised, light settings): 66 s on 16 vCPUs (AMD EPYC).", "r²SCAN single point with band energies (12 atoms, 512 k-points, bands at 123 k-points, spin-polarised): 42 s on 16 vCPUs (Intel Xeon).", "r²SCAN single point with density of states (12 atoms, 98 k-points, 784-point k-mesh for the density of states, spin-polarised): 16 s on 16 vCPUs (AMD EPYC).", "r²SCAN+SOC single point with density of states (12 atoms, 98 k-points, 784-point k-mesh for the density of states): 3.5 min on 16 vCPUs (AMD EPYC).", "Together these used 2.7 vCPU-hours."]}}